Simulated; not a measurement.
{"formula": "Sr3Ge2B6O16", "space_group": "P-1", "property": "point defect", "of": {"defect": "N on O's site", "site": ["O", "2i", 0.2935, 0.9639, 0.6885]}, "method": {"name": "HSE06 supercell at one k-point, with the atoms held where r²SCAN left them after a search in PBEsol, and corrected for its size", "program": "VASP 6.6.1, with our DFT code for the band gap and the permittivities, and pydefect 0.10.1 for the correction"}, "notes": ["Only the nearest neighbours are listed, so longer bonds may be left out.", "The remaining notes are on the crystal's structure and ground state.", "The gap in r²SCAN is typically 20 to 30% too narrow, by our tests."], "caution": "Some of these results are doubtful; see the notes after them.", "structure": {"cell": {"a": 5.005, "b": 7.343, "c": 8.483, "alpha": 76.49, "beta": 77.2, "gamma": 89.74}, "sites": [["Sr", "1a", 0, 0, 0], ["Sr", "2i", 0.0967, 0.593, 0.7575], ["Ge", "2i", 0.2991, 0.1856, 0.553], ["B", "2i", 0.2707, 0.7422, 0.3042], ["B", "2i", 0.46, 0.3117, 0.9606], ["B", "2i", 0.4611, 0.0903, 0.2409], ["O", "2i", 0.0293, 0.3074, 0.6406], ["O", "2i", 0.1869, 0.3216, 0.9883], ["O", "2i", 0.266, 0.1827, 0.3535], ["O", "2i", 0.2935, 0.9639, 0.6885], ["O", "2i", 0.3312, 0.9347, 0.2043], ["O", "2i", 0.3748, 0.6112, 0.1974], ["O", "2i", 0.3871, 0.704, 0.454], ["O", "2i", 0.409, 0.7719, 0.9147]], "relaxed_in": "r²SCAN", "starting_structure": "a measured one from the Crystallography Open Database"}, "values": {"host_band_gap_eV": 6.61, "stable_charges": [1, 0, -1], "transition_levels": [{"charges": "+1/0", "above_valence_band_eV": 1.38, "below_conduction_band_eV": 5.23}, {"charges": "0/-1", "above_valence_band_eV": 2.39, "below_conduction_band_eV": 4.21}]}, "ground_state": {"method": "r²SCAN", "program": "our DFT code", "energy_above_hull_meV_per_atom": 0, "magnetic_order": "none"}, "notes_on_the_results": {"notes": ["Charges from +1 to −1 were calculated, in a supercell of 108 atoms whose images lie 10.2 Å apart. There, at one mean-value k-point, away from Γ, VASP relaxed twelve defect structures with PBEsol, and then, with r²SCAN, the best at each charge that the defect held. A relaxation stops, often at its first step in the second functional, once it is predicted to gain under 4 meV more in the first or 8 meV in the second, and that gain is counted. One that runs out of steps may have up to 50 meV left. The size correction (after Kumagai and Oba) uses a static permittivity of 7.4 to 9.2 by axis. Of three sites it is on the one that is lowest at a charge of −1, by 0.72 and 1.45 eV in PBEsol. Its other charges were started only there, and on another site its levels may differ. Of the eight sites that O has, only three were calculated.", "VASP then ran HSE06 on three of the defect's structures and on the perfect cell, with the atoms held. Those are the states that were stable in r²SCAN or might become so, and the hybrid hasn't tested any other charge. The valence-band top is the perfect cell's highest level, moved by r²SCAN's step from its k-point to the true top, and the gap of 6.6 eV is HSE06's by our DFT code.", "As the Fermi level rises through the gap, the defect's charge goes from +1 to 0, then −1. (+1/0) lies 1.38 eV above the valence-band top and 5.23 eV below the conduction-band bottom. (0/−1) lies 2.39 eV above the valence-band top and 4.21 eV below the conduction-band bottom.", "Counting from the valence-band top, the study from r²SCAN's energies, in the same gap, has (+1/0) at 1.25 eV; (0/−1) at 2.47 eV.", "At a charge of −1, it has 1 B at 1.52 Å and 2 Ge at 1.78 to 2.13 Å, where O had 1 B at 1.50 Å and 1 Ge at 1.76 Å, and lies 0.6 Å off the site. At a charge of 0, with one unpaired electron and 75% of the atoms' spin on one N, it has 1 B at 1.53 Å and 1 Ge at 1.83 Å, where O had 1 B at 1.50 Å and 1 Ge at 1.76 Å. At a charge of +1, it has 1 B at 1.50 Å, 1 O at 1.57 Å and 1 Ge at 1.86 Å, where O had 1 B at 1.50 Å and 1 Ge at 1.76 Å, and lies 0.5 Å off the site.", "HSE06 often makes so wide a gap too narrow, by a few tenths of an eV or, in the widest, by over 2 eV, so levels may lie further from one edge or both than is given, and one just inside the true gap may be missed."], "on_the_method": {"known_error": "Only two deep acceptors' levels were checked, which were 0.06 and 0.13 eV deeper than measured."}}, "run_times": {"this_property": ["Our DFT code, r²SCAN single point (27 atoms, 36 k-points): 20 s on 4 vCPUs (Intel Xeon).", "Our DFT code, HSE06 single point with band energies (27 atoms, 24 k-points, bands at 1 k-point): 2.9 min on 16 vCPUs (Intel Xeon).", "Our DFT code, r²SCAN single point with band energies (27 atoms, 72 k-points, bands at 4 k-points): 16 s on 16 vCPUs (Intel Xeon).", "Our DFT code, r²SCAN DFPT Γ-point phonons, permittivity and Born charges with their ground state (27 atoms, 36 k-points, further k-points of its own for the field's response): 73 s on 16 vCPUs (AMD EPYC).", "pydefect, finite-size charge corrections, 13 runs: 2 to 3 s each on 4 vCPUs, summing to 33 s.", "Its runs, timed or not, include those on the perfect crystal, and the semilocal search for the defect's structures."]}}